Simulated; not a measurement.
{"formula": "Hf2TiAs3", "space_group": "P-3m1", "property": "relaxed structure and formation energy", "method": {"name": "r²SCAN", "program": "dft", "known_error": "On compounds other than oxides and halides in our tests, it missed measured formation enthalpies by 0.06 eV per atom and volumes by 1.6% on average. Its competing phases and elements may have used any of our builds. Put on one zero, their energies agreed within 0.13 meV per atom in nine of ten, but about one magnetic run in fifty ended in another state."}, "notes": ["A learned potential took the relaxation's first steps, and DFT finished it. No distortion of lower symmetry was looked for, except any that an order of spins or orbitals brings, so the crystal may be unstable against one.", "The values with spin–orbit coupling rest on a further run, with no atom moved and the spins started along c. All the others leave it out.", "The hull is built from a list of measured and predicted phases of these elements, in the same method. Most of those were relaxed by a learned potential and then loosely by DFT, which in a few left the potential's cell as it was.", "In our tests the cohesive energies of 22 transition metals missed by 0.4 eV per atom on average, and a compound carries its elements' errors in proportion.", "The states at the Fermi level are averaged over about 0.1 eV.", "A label such as As1 counts that element's sites, in the structure's order.", "The formation energy is relative to hcp Hf, ω-Ti (lower in r²SCAN than its usual form) and black As (not its usual form).", "Our list of phases has no other structure of this formula, so none was compared.", "A non-collinear magnetic order, of which none was calculated, may be lower."], "caution": "Some of these results are doubtful; see the notes after them.", "values": {"formation_energy_eV_per_atom": -1.032, "energy_above_hull_meV_per_atom": 89, "cohesive_energy_eV_per_atom": 5.37, "band_gap_eV": 0.0, "states_at_fermi_level_per_eV_per_atom": 0.42, "unenhanced_sommerfeld_coefficient_mJ_per_K2_per_mol_of_atoms": 1.0, "density_g_per_cm3": 9.14, "volume_Å3_per_atom": 19.07, "magnetic_order": "antiferromagnetic", "kind_of_order_is_decided_in_this_method": true, "net_moment_μB_per_formula_unit": 0.0, "formation_energy_with_spin_orbit_eV_per_atom": -1.03, "band_gap_with_spin_orbit_eV": 0.0, "states_at_fermi_level_with_spin_orbit_per_eV_per_atom": 0.43, "dimensions_of_bonding": 3, "is_polar": false, "nearest_neighbours_Å": {"Ti–As": 2.63, "Hf–As": 2.68}, "neighbours": {"Hf": "6 As (3 at 2.68 and 3 at 2.71 Å), 3 Ti at 3.72 Å and 9 Hf (6 at 3.78 and 3 at 3.88 Å) [HfAs₆ octahedron]", "Ti": "6 As at 2.63 Å [TiAs₆ octahedron]", "As1": "6 Hf at 2.71 Å", "As2": "3 Ti at 2.63 Å and 3 Hf at 2.68 Å"}, "shortest_distances_of_other_pairs_Å": {"Ti–Ti": 3.78}, "lowest_mixture_of_other_formulas": [{"formula": "HfTiAs2", "space_group": "P6_3mc", "share_of_atoms": 0.667, "formation_energy_eV_per_atom": -1.106, "structure_is_from": "OQMD"}, {"formula": "HfAs", "space_group": "P6_3/mmc", "share_of_atoms": 0.333, "formation_energy_eV_per_atom": -1.151, "structure_is_from": "the Materials Project"}], "energy_above_that_mixture_meV_per_atom": 89}, "structure": {"cell": {"a": 3.784, "c": 9.225}, "sites": [["Hf", "2d", "1/3", "2/3", 0.326], ["Ti", "1a", 0, 0, 0], ["As", "1b", 0, 0, 0.5], ["As", "2d", "1/3", "2/3", 0.8422]], "relaxed_in": "r²SCAN", "before_relaxation": {"source": "a calculated one from the Alexandria database", "space_group": "P-3m1", "cell": {"a": 3.793, "c": 9.213}, "sites": [["Hf", "2d", "1/3", "2/3", 0.3252], ["Ti", "1a", 0, 0, 0], ["As", "1b", 0, 0, 0.5], ["As", "2d", "1/3", "2/3", 0.845]]}}, "notes_on_the_results": {"notes": ["Through its 6 As, Hf shares edges with 9 Hf and 3 Ti, and corners with 3 Hf (Hf–As–Hf 180°) and 3 Ti. Through its 6 As, Ti shares edges with 6 Hf and 6 Ti, and corners with 6 Hf.", "Only some starts reach its moments, and DFT often gives such a metal moments that the real one lacks, so this one's may not be real."]}, "run_times": {"relaxation_and_ground_state": ["The learned potential PET-MAD, first guess at the structure, which DFT may not use (6 atoms): 10 s on 4 vCPUs (Intel Xeon).", "r²SCAN single point, 10 runs: from 7 s (6 atoms, 400 k-points, light settings) to 32 s (6 atoms, 882 k-points, spin-polarised) on 4 vCPUs (Intel Xeon), summing to 2.9 min.", "r²SCAN single point, 4 runs (spin-polarised): from 12 s (12 atoms, 200 k-points, light settings) to 25 s (24 atoms, 100 k-points, light settings) on 16 vCPUs (AMD EPYC), summing to 64 s.", "r²SCAN relaxation, 2 runs (6 atoms, 400 k-points, 5 steps): 15 s each on 4 vCPUs (Intel Xeon).", "r²SCAN relaxation (12 atoms, 160 k-points, spin-polarised, 5 steps): 20 s on 16 vCPUs (AMD EPYC).", "r²SCAN single point with band energies (12 atoms, 405 k-points, bands at 278 k-points, spin-polarised): 40 s on 16 vCPUs (AMD EPYC).", "r²SCAN single point with density of states (12 atoms, 135 k-points, 1,080-point k-mesh for the density of states, spin-polarised): 20 s on 16 vCPUs (AMD EPYC).", "r²SCAN+SOC single point with density of states (12 atoms, 135 k-points, 1,080-point k-mesh for the density of states): 2.4 min on 16 vCPUs (Intel Xeon).", "Together these used 91 vCPU-minutes."]}}